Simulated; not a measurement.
{"formula": "Ba2GeTeSe5", "space_group": "Cmc2_1", "property": "relaxed structure and formation energy", "method": {"name": "r²SCAN+rVV10", "program": "dft"}, "notes": ["A learned potential took the relaxation's first steps, and DFT finished it. No distortion of lower symmetry was looked for, except any that an order of spins or orbitals brings, so the crystal may be unstable against one.", "The values with spin–orbit coupling rest on a further run, with no atom moved. All the others leave it out.", "The hull is built from a list of measured and predicted phases of these elements, in the same method. Most of those were relaxed by a learned potential and then loosely by DFT, which in a few left the potential's cell as it was.", "The states at the Fermi level are averaged over about 0.1 eV.", "A label such as Ba1 counts that element's sites, in the structure's order.", "Our list of phases has no other structure of this formula, so none was compared."], "structure": {"cell": {"a": 4.671, "b": 17.903, "c": 12.909}, "sites": [["Ba", "4a", 0, 0.1058, 0], ["Ba", "4a", 0, 0.1359, 0.3617], ["Ge", "4a", 0, 0.4454, 0.2716], ["Te", "4a", 0, 0.2107, 0.6462], ["Se", "4a", 0, 0.0302, 0.6959], ["Se", "4a", 0, 0.2919, 0.0446], ["Se", "4a", 0, 0.3221, 0.346], ["Se", "4a", 0, 0.3527, 0.6789], ["Se", "4a", 0, 0.4828, 0.9291]], "relaxed_in": "r²SCAN+rVV10", "before_relaxation": {"source": "a calculated one from the Alexandria database", "space_group": "Cmc2_1", "cell": {"a": 4.703, "b": 18.143, "c": 13.304}, "sites": [["Ba", "4a", 0, 0.1068, 0], ["Ba", "4a", 0, 0.1354, 0.3575], ["Ge", "4a", 0, 0.445, 0.2706], ["Te", "4a", 0, 0.2094, 0.6476], ["Se", "4a", 0, 0.0317, 0.6945], ["Se", "4a", 0, 0.2929, 0.0458], ["Se", "4a", 0, 0.322, 0.3455], ["Se", "4a", 0, 0.3519, 0.6777], ["Se", "4a", 0, 0.4831, 0.9254]]}}, "values": {"formation_energy_eV_per_atom": -1.169, "energy_above_hull_meV_per_atom": 87, "cohesive_energy_eV_per_atom": 3.89, "band_gap_eV": 0.0, "states_at_fermi_level_per_eV_per_atom": 0.12, "unenhanced_sommerfeld_coefficient_mJ_per_K2_per_mol_of_atoms": 0.28, "density_g_per_cm3": 5.35, "volume_Å3_per_atom": 29.98, "magnetic_order": "none", "formation_energy_with_spin_orbit_eV_per_atom": -1.168, "band_gap_with_spin_orbit_eV": 0.0, "states_at_fermi_level_with_spin_orbit_per_eV_per_atom": 0.12, "dimensions_of_bonding": 3, "is_polar": true, "nearest_neighbours_Å": {"Ge–Se": 2.41, "Te–Se": 2.58, "Ba–Se": 3.28}, "neighbours": {"Ba1": "8 Se at 3.33 to 3.51 Å [1 more Se at 4.15 Å]", "Ba2": "8 Se at 3.28 to 3.67 Å and 1 Te at 3.91 Å [2 more Te at 4.55 Å]", "Ge": "4 Se (2 at 2.41 and 2 at 2.57 Å) [GeSe₄, with angles of 99, 103, 108 and 131°]", "Te": "3 Se (1 at 2.58 and 2 at 2.68 Å) and 1 Ba at 3.91 Å", "Se1": "2 Ge at 2.57 Å (131° apart) and 2 Ba at 3.51 and 3.67 Å", "Se2": "2 Te at 2.68 Å (121° apart) and 3 Ba (1 at 3.38 and 2 at 3.56 Å)", "Se3": "1 Ge at 2.41 Å and 3 Ba (2 at 3.33 and 1 at 3.34 Å)", "Se4": "1 Te at 2.58 Å and 4 Ba (2 at 3.33 and 2 at 3.37 Å)", "Se5": "1 Ge at 2.41 Å and 4 Ba (2 at 3.28 and 2 at 3.34 Å)"}, "shortest_distances_of_other_pairs_Å": {"Ba–Ge": 3.87}, "lowest_mixture_of_other_formulas": [{"formula": "Ba2GeSe5", "space_group": "P2_1/c", "share_of_atoms": 0.889, "formation_energy_eV_per_atom": -1.413, "structure_is_by_analogy": true}, {"formula": "Te", "share_of_atoms": 0.111}], "energy_above_that_mixture_meV_per_atom": 87}, "notes_on_the_results": {"notes": ["Through its 8 Se, Ba1 shares faces with 3 Ba, edges with 3 Ba, 2 Ge and 2 Te, and corners with 4 Ba and 2 Ge. Through its 8 Se, Ba2 shares faces with 3 Ba, edges with 3 Ba, 2 Ge and 1 Te, and corners with 4 Ba, 1 Ge and 4 Te. Through its 4 Se, Ge shares edges with 4 Ba, and corners with 3 Ba and 2 Ge (Ge–Se–Ge 131°). Through its 3 Se, Te shares edges with 3 Ba, and corners with 4 Ba and 2 Te (Te–Se–Te 121°).", "The formation energy is relative to bcc Ba, diamond Ge, trigonal Te and trigonal Se.", "No moments survive from a start with parallel spins. The first, coarse run had moments, which died in the relaxation.", "Its electrons could fill whole bands, but these overlap the next by at least 1.96 eV."], "on_the_method": {"known_error": "On compounds with a large volume per atom in our tests, it missed measured formation enthalpies by 0.06 eV per atom and volumes by 1.7% on average. Its competing phases and elements may have used any of our builds. Put on one zero, their energies agreed within 0.13 meV per atom in nine of ten, but about one magnetic run in fifty ended in another state."}}, "run_times": {"relaxation_and_ground_state": ["The learned potential PET-MAD, first guess at the structure, which DFT may not use (18 atoms): 14 s on 4 vCPUs (AMD EPYC).", "r²SCAN+rVV10 single point (18 atoms, 20 k-points, spin-polarised): 57 s on 4 vCPUs (AMD EPYC).", "r²SCAN+rVV10 single point, 3 runs (18 atoms): from 14 s (81 k-points, light settings) to 27 s (180 k-points) on 16 vCPUs (AMD EPYC), summing to 63 s.", "r²SCAN+rVV10 relaxation, 2 runs (18 atoms, 96 k-points, spin-polarised, 9 steps): 1.7 min each on 16 vCPUs (AMD EPYC).", "r²SCAN+rVV10 single point with band energies (18 atoms, 96 k-points, bands at 99 k-points): 52 s on 16 vCPUs (AMD EPYC).", "r²SCAN+rVV10 single point with density of states (18 atoms, 48 k-points, 384-point k-mesh for the density of states): 39 s on 16 vCPUs (AMD EPYC).", "r²SCAN+rVV10+SOC single point with density of states (18 atoms, 48 k-points, 384-point k-mesh for the density of states): 2.4 min on 16 vCPUs (AMD EPYC).", "Together these used 2.3 vCPU-hours."]}}